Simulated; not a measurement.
{"formula": "LaMg7Zn5", "space_group": "Imm2", "property": "electron–phonon coupling and superconductivity", "method": {"name": "Harmonic phonons and their coupling to the electrons by linear response in r²SCAN, without spin–orbit coupling, and then the isotropic Eliashberg equations, with an assumed μ* of 0.13, the conventional value (arXiv:cond-mat/9604124), which we take at the phonons' root mean square energy", "program": "dft", "known_error": "In our tests on 39 superconductors it gave 0.3 to 5.5 times the measured transition temperature, and typically 1.3 times, on 20 its λ was typically 1.5 times the value inferred from experiment, and a few metals that hardly superconduct, or don't, got transitions of up to 12 K."}, "notes": ["The mesh of phonons stands for a supercell 15 Å wide. The electrons' smearing of 0.4 eV, with which the phonons were calculated, can hide a weak charge-density wave. For the sums over the Fermi surface, the phonons and their coupling were interpolated onto a much denser mesh.", "With an eighth of the points on the mesh for the Fermi surface, λ comes out within 1%. The full mesh's density of states is within 3% of the converged one. The phonons' own mesh wasn't refined. At q = (0, 0.5, 0.5) and q = (0.5, 0, 0.5) in the reciprocal axes of the cell that is given, where a distortion would double the primitive cell, the phonons are merely interpolated, so an instability there could be missed.", "A transition temperature of zero means that none was found down to 0.1 K."], "structure": {"cell": {"a": 5.43, "b": 9.62, "c": 9.727}, "sites": [["La", "2a", 0, 0, 0], ["Mg", "2a", 0, 0, 0.3422], ["Mg", "2a", 0, 0, 0.6462], ["Mg", "2b", 0, 0.5, 0.2734], ["Mg", "4d", 0, 0.291, 0.4983], ["Mg", "4d", 0, 0.349, 0.9914], ["Zn", "2b", 0, 0.5, 0.7113], ["Zn", "8e", 0.249, 0.2555, 0.7463]], "relaxed_in": "r²SCAN", "starting_structure": "a calculated one from the Alexandria database"}, "values": {"electron_phonon_coupling_lambda": 0.25, "lambda_by_the_element_that_moves": {"La": 0.03, "Mg": 0.1, "Zn": 0.12}, "three_lowest_branches_share_of_lambda_percent": 18, "most_strongly_coupled_share_of_the_zone_that_gives_half_of_lambda_percent": 46, "superconducting_temperature_K": 0.0, "superconducting_temperature_at_other_mu_star_K": {"0.10": 0, "0.16": 0}, "superconducting_temperature_anisotropic_K": 0.0, "sommerfeld_coefficient_with_phonon_enhancement_mJ_per_K2_per_mol_of_formula_units": 10, "states_of_both_spins_at_fermi_level_per_eV_per_atom": 0.27, "plasma_energy_eV": 4.5, "root_mean_square_fermi_speed_1e6_m_per_s": 0.75, "coupling_weighted_logarithmic_mean_phonon_energy_meV": 15, "coupling_weighted_root_mean_square_phonon_energy_meV": 19, "lambda_times_mean_square_phonon_energy_meV2": 90, "phonon_energy_below_which_half_of_lambda_lies_meV": 14, "highest_phonon_energy_meV": 36}, "ground_state": {"method": "r²SCAN", "program": "dft", "energy_above_hull_meV_per_atom": 1, "magnetic_order": "none"}, "run_times": {"this_property": ["r²SCAN single point (13 atoms, 45 k-points): 8 s on 4 vCPUs (Intel Xeon).", "r²SCAN single point (13 atoms, 375 k-points): 15 s on 16 vCPUs (Intel Xeon).", "r²SCAN relaxation (13 atoms, 160 k-points, 4 steps): 10 s on 16 vCPUs (Intel Xeon).", "r²SCAN DFPT electron–phonon coupling with its ground state, Boltzmann resistivity and Eliashberg equations (13 atoms, 128 k-points, 16-point q-mesh, 3,456-point fine k- and q-mesh): 48 min on 60 vCPUs (Intel Xeon).", "Together these used 48 vCPU-hours."]}}